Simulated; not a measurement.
{"formula": "Hf2WMn3", "space_group": "R-3m", "property": "relaxed structure and formation energy", "method": {"name": "r²SCAN", "program": "dft", "known_error": "On magnetic metals in our tests, it missed measured formation enthalpies by 0.08 eV per atom and volumes by 2% on average. Its competing phases and elements may have used any of our builds. Put on one zero, their energies agreed within 0.13 meV per atom in nine of ten, but about one magnetic run in fifty ended in another state."}, "notes": ["A learned potential took the relaxation's first steps, and DFT finished it. No distortion of lower symmetry was looked for, except any that an order of spins or orbitals brings, so the crystal may be unstable against one.", "The values with spin–orbit coupling rest on a further run, with no atom moved and the spins started along c. All the others leave it out.", "The hull is built from a list of measured and predicted phases of these elements, in the same method. Most of those were relaxed by a learned potential and then loosely by DFT, which in a few left the potential's cell as it was.", "In our tests the cohesive energies of 22 transition metals missed by 0.4 eV per atom on average, and a compound carries its elements' errors in proportion.", "The states at the Fermi level are averaged over about 0.1 eV.", "The formation energy is relative to hcp Hf, bcc W and antiferromagnetic δ-Mn (lower in r²SCAN than its usual form).", "Our list of phases has no other structure of this formula, so none was compared.", "r²SCAN can give a metal moments that are too large, or that the real one lacks, and can choose the wrong order."], "structure": {"cell": {"a": 5.169, "c": 12.072}, "sites": [["Hf", "6c", 0, 0, 0.3749], ["W", "3a", 0, 0, 0], ["Mn", "9d", 0.5, 0, 0.5]], "relaxed_in": "r²SCAN", "before_relaxation": {"source": "a calculated one from the Alexandria database", "space_group": "R-3m", "cell": {"a": 5.132, "c": 12.131}, "sites": [["Hf", "6c", 0, 0, 0.3748], ["W", "3a", 0, 0, 0], ["Mn", "9d", 0.5, 0, 0.5]]}}, "values": {"formation_energy_eV_per_atom": -0.116, "energy_above_hull_meV_per_atom": 70, "cohesive_energy_eV_per_atom": 5.18, "band_gap_eV": 0.0, "states_at_fermi_level_per_eV_per_atom": 0.43, "unenhanced_sommerfeld_coefficient_mJ_per_K2_per_mol_of_atoms": 1.01, "density_g_per_cm3": 12.58, "volume_Å3_per_atom": 15.52, "magnetic_order": "ferromagnetic", "kind_of_order_is_decided_in_this_method": true, "net_moment_μB_per_formula_unit": 3.71, "formation_energy_with_spin_orbit_eV_per_atom": -0.118, "band_gap_with_spin_orbit_eV": 0.0, "states_at_fermi_level_with_spin_orbit_per_eV_per_atom": 0.43, "dimensions_of_bonding": 3, "is_polar": false, "nearest_neighbours_Å": {"W–Mn": 2.5, "Hf–Mn": 2.92}, "neighbours": {"Hf": "9 Mn (3 at 2.92 and 6 at 2.99 Å), 4 Hf (1 at 3.02 and 3 at 3.15 Å) and 3 W at 3.03 Å", "W": "6 Mn at 2.50 Å and 6 Hf at 3.03 Å [icosahedron]", "Mn": "2 W at 2.50 Å, 4 Mn at 2.58 Å and 6 Hf (2 at 2.92 and 4 at 2.99 Å) [icosahedron]"}, "lowest_mixture_of_other_formulas": [{"formula": "HfMn2", "space_group": "P6_3/mmc", "share_of_atoms": 0.75, "formation_energy_eV_per_atom": -0.192, "structure_is_from": "the Materials Project"}, {"formula": "HfW2", "space_group": "Fd-3m", "share_of_atoms": 0.25, "formation_energy_eV_per_atom": -0.166, "structure_is_from": "the Materials Project"}], "energy_above_that_mixture_meV_per_atom": 70}, "run_times": {"relaxation_and_ground_state": ["The learned potential PET-OMat, first guess at the structure, which DFT may not use (6 atoms): 8 s on 4 vCPUs (AMD EPYC).", "r²SCAN single point, 4 runs (6 atoms, spin-polarised): from 14 s (98 k-points) to 28 s (448 k-points, light settings) on 4 vCPUs (AMD EPYC), summing to 97 s.", "r²SCAN relaxation, 7 runs (spin-polarised): from 12 s (6 atoms, 432 k-points, 5 steps) to 56 s (12 atoms, 240 k-points, 7 steps) on 16 vCPUs (AMD EPYC), summing to 3.6 min.", "r²SCAN single point, 7 runs: from 7 s (6 atoms, 8×8×8 k-mesh, light settings) to 27 s (12 atoms, 256 k-points, spin-polarised, light settings) on 4 vCPUs (AMD EPYC), summing to 2.1 min.", "r²SCAN single point, 12 runs (spin-polarised): from 10 s (6 atoms, 484 k-points, light settings) to 59 s (24 atoms, 256 k-points) on 16 vCPUs, summing to 4.9 min.", "r²SCAN single point with band energies (6 atoms, 1,024 k-points, bands at 247 k-points, spin-polarised): 15 s on 16 vCPUs (AMD EPYC).", "r²SCAN single point with density of states (6 atoms, 6×6×6 k-mesh, 12×12×12 k-mesh for the density of states, spin-polarised): 10 s on 16 vCPUs (AMD EPYC).", "r²SCAN+SOC single point with density of states (6 atoms, 6×6×6 k-mesh, 12×12×12 k-mesh for the density of states): 20 s on 16 vCPUs (AMD EPYC).", "Together these used 2.7 vCPU-hours."]}}